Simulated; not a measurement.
{"formula": "ScMg14In", "space_group": "P4/mmm", "property": "plasma frequency and Fermi velocity", "method": {"name": "r²SCAN", "program": "The DFT code and BoltzTraP2 26.3.1", "known_error": "In our tests on 28 metals, its plasma frequencies missed the measured ones by 13% in the median and were mostly too high, most of all in the magnets Fe and FeSn, at 1.7 and 2.6 times the measured."}, "notes": ["BoltzTraP2 interpolated the bands from 2520 irreducible k-points. The sums over the Fermi surface are at 300 K, without spin–orbit coupling. The plasma frequency is Drude's, unscreened. All electrons are taken to have one mean free path λ, which isn't calculated. Correlations that make electrons heavier are left out."], "values": {"plasma_frequency_eV": 5.33, "rms_fermi_velocity_1e5_m_per_s": 6.78, "resistivity_times_mean_free_path_1e-16_ohm_m2": 12.6, "lowest_plasma_frequency_eV": 5.16, "highest_plasma_frequency_eV": 5.65, "resistivity_times_mean_free_path_along_best_axis_1e-16_ohm_m2": 11.4, "resistivity_times_mean_free_path_along_worst_axis_1e-16_ohm_m2": 13.4}, "structure": {"cell": {"a": 6.462, "c": 8.769}, "sites": [["Sc", "1a", 0, 0, 0], ["Mg", "1b", 0, 0, 0.5], ["Mg", "1d", 0.5, 0.5, 0.5], ["Mg", "2e", 0, 0.5, 0.5], ["Mg", "2f", 0, 0.5, 0], ["Mg", "8r", 0.248, 0.248, 0.2496], ["In", "1c", 0.5, 0.5, 0]], "relaxed_in": "r²SCAN", "starting_structure": "a calculated one from the Alexandria database"}, "ground_state": {"method": "r²SCAN", "program": "dft", "energy_above_hull_meV_per_atom": 75, "magnetic_order": "none"}, "notes_on_the_results": {"notes": ["The plasma frequency is 5.16 eV in the ab plane and 5.65 along c, with a root mean square of 5.33. On their own k-mesh, these sums have 0.54 states per eV and atom at the Fermi level.", "The resistivity times λ is 13.4 × 10⁻¹⁶ Ω m² in the ab plane and 11.4 along c, with a harmonic mean of 12.6."]}, "run_times": {"this_property": ["r²SCAN single point with band energies, 12 runs (16 atoms, 150 k-points): from 8 s (bands at 30 k-points) to 54 s (bands at 1,260 k-points) on 16 vCPUs, summing to 5.2 min.", "BoltzTraP2, band interpolation and Boltzmann transport, 6 runs (16 atoms): from 4 s (9 bands, 30 irreducible k-points) to 50 s (10 bands, 2,520 irreducible k-points) on 4 vCPUs (Intel Xeon), summing to 89 s.", "Together these used 89 vCPU-minutes."]}}